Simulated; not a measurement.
{"formula": "W5Mo6Cr", "space_group": "Immm", "property": "plasma frequency and Fermi velocity", "method": {"name": "r²SCAN", "program": "The DFT code and BoltzTraP2 26.3.1", "known_error": "In our tests on 28 metals, its plasma frequencies missed the measured ones by 13% in the median and were mostly too high, most of all in the magnets Fe and FeSn, at 1.7 and 2.6 times the measured."}, "notes": ["BoltzTraP2 interpolated the bands from 9786 irreducible k-points. The sums over the Fermi surface are at 300 K, without spin–orbit coupling. The plasma frequency is Drude's, unscreened. All electrons are taken to have one mean free path λ, which isn't calculated. Correlations that make electrons heavier are left out.", "These are the figures of the magnetic order that is given, and can change much with that order.", "The remaining notes are on the crystal's structure and ground state.", "r²SCAN puts the magnetic metals Cr, Fe and Co too low in energy beside many of their compounds, so one that has been made can seem unstable, most of all where that element is among its competing phases.", "r²SCAN can give a metal moments that are too large, or that the real one lacks, and can choose the wrong order."], "caution": "Some of these results are doubtful; see the notes after them.", "structure": {"cell": {"a": 4.441, "b": 6.277, "c": 13.324}, "sites": [["W", "2a", 0, 0, 0], ["W", "4i", 0, 0, 0.3347], ["W", "4j", 0.5, 0, 0.1665], ["Mo", "4h", 0, 0.2473, 0.5], ["Mo", "8l", 0, 0.2514, 0.1656], ["Cr", "2d", 0.5, 0, 0.5]], "relaxed_in": "r²SCAN", "starting_structure": "a calculated one from the Alexandria database"}, "values": {"plasma_frequency_eV": 5.67, "rms_fermi_velocity_1e5_m_per_s": 6.06, "resistivity_times_mean_free_path_1e-16_ohm_m2": 10.0, "lowest_plasma_frequency_eV": 5.56, "highest_plasma_frequency_eV": 5.76, "resistivity_times_mean_free_path_along_best_axis_1e-16_ohm_m2": 9.65, "resistivity_times_mean_free_path_along_worst_axis_1e-16_ohm_m2": 10.7, "spin_polarisation_of_current_percent": -18}, "ground_state": {"method": "r²SCAN", "program": "dft", "energy_above_hull_meV_per_atom": 54, "magnetic_order": "ferromagnetic"}, "notes_on_the_results": {"notes": ["The plasma frequency is 5.76 eV along b, 5.68 along a and 5.56 along c, with a root mean square of 5.67.", "The resistivity times λ is 9.65 × 10⁻¹⁶ Ω m² along b, 9.82 along a and 10.7 along c, with a harmonic mean of 10.0.", "The mean plasma frequency is 3.63 eV for the majority spin and 4.35 eV for the minority spin, which add in squares. In these sums the two spins have 0.25 and 0.27 states per eV and atom, with root-mean-square velocities of 5.63 and 6.44 × 10⁵ m/s. With one relaxation time, the current's spin polarisation is 18%, in favour of the minority spin.", "These figures aren't quite converged: between the two densest k-meshes that were used, the lowest, the middle and the highest plasma frequency differ by 0.18, 0.22 and 0.17 eV, and their root mean square by 3%."]}, "run_times": {"this_property": ["r²SCAN single point with band energies, 38 runs (12 atoms, 480 k-points, spin-polarised): from 31 s (bands at 77 k-points) to 79 s (bands at 490 k-points) on 16 vCPUs, summing to 29 min.", "BoltzTraP2, band interpolation and Boltzmann transport, 4 runs (12 atoms): from 11 s (21 bands, 77 irreducible k-points) to 28 s (23 bands, 1,178 irreducible k-points) on 4 vCPUs (AMD EPYC), summing to 74 s.", "BoltzTraP2, band interpolation and Boltzmann transport, 2 runs (12 atoms, 23 bands): 58 s (3,306 irreducible k-points) and 6.1 min (9,786 irreducible k-points) on 32 vCPUs (AMD EPYC).", "Together these used 12 vCPU-hours."]}}